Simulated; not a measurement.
{"formula": "BP4S3Br3", "space_group": "P2_1/m", "property": "orbital make-up of the electronic states", "method": {"name": "r²SCAN+rVV10, with Löwdin's projections of the states", "program": "our DFT code", "known_error": "In our tests on 61 crystals, our DFT code and VASP agreed within 0.05 eV on a centre and 1 point on a share nine times in ten, but another choice of orbitals often changes a share by 10 to 60% of itself, and typically moves a centre by 0.1 eV, or by 0.3 for an early metal's d and 0.7 for a metal's p."}, "notes": ["Our DFT code projects the states on free atoms' orbitals, made orthogonal by Löwdin's method, and our own script averages over energy, so counts and shares are approximate.", "A shell's centre is the mean energy of the middle 80% of its filled states, over all its element's atoms, and its marks are the means around their 10% and 90% points. Its count includes its share of the bonds, so a formally empty shell has one too.", "Energies are from the valence-band top, and states are counted down to −17 eV. A shell may have gaps between its marks, so its centre is a mean and needn't be a level. Weight in a distant band can pull a mark far out, and the centre too.", "The shares of the highest filled and the lowest empty state are means over any states that are degenerate with them. Those within 0.3 eV can differ, since a flatter band nearby can outweigh that state.", "The rest of the states lies in shells that aren't named, such as most elements' outer s, or in no orbital, as between the atoms.", "These states are calculated without spin–orbit coupling, which would split Br 4p.", "The remaining notes are on the crystal's structure and ground state.", "In a crystal of molecules, the gap in r²SCAN+rVV10 was typically 35 to 45% narrower than by G₀W₀ in our tests."], "values": {"filled_shells": {"B 2p": {"electrons_per_atom": 2.3, "centre_eV": null, "lower_mark_eV": null, "upper_mark_eV": -3.2}, "P 3p": {"electrons_per_atom": 3.1, "centre_eV": null, "lower_mark_eV": null, "upper_mark_eV": -0.3}, "S 3p": {"electrons_per_atom": 4.3, "centre_eV": null, "lower_mark_eV": null, "upper_mark_eV": -0.6}, "Br 4p": {"electrons_per_atom": 5.2, "centre_eV": -1.93, "lower_mark_eV": -4.8, "upper_mark_eV": -0.5}}, "shares_within_0.3_eV_of_the_valence_band_top_percent": {"P 3p": 51, "S 3p": 21, "Br 4p": 21, "the rest": 7}, "shares_within_0.3_eV_of_the_conduction_band_bottom_percent": {"S 3p": 38, "P 3p": 33, "Br 4p": 3, "B 2p": 1, "the rest": 25}, "shares_of_the_highest_filled_state_percent": {"P 3p": 50, "S 3p": 27, "Br 4p": 17, "the rest": 6}, "shares_of_the_lowest_empty_state_percent": {"S 3p": 39, "P 3p": 30, "Br 4p": 3, "the rest": 28}}, "structure": {"cell": {"a": 6.26, "b": 10.548, "c": 8.838, "beta": 108.37}, "sites": [["B", "2e", 0.1819, 0.25, 0.2813], ["P", "2e", 0.1271, 0.25, 0.8371], ["P", "2e", 0.2481, 0.25, 0.5169], ["P", "4f", 0.4521, 0.1424, 0.8671], ["S", "2e", 0.9634, 0.25, 0.5897], ["S", "4f", 0.4326, 0.0946, 0.6321], ["Br", "2e", 0.4818, 0.25, 0.2418], ["Br", "4f", 0.0095, 0.0914, 0.2015]], "relaxed_in": "r²SCAN+rVV10", "starting_structure": "a calculated one from the Materials Project"}, "ground_state": {"method": "r²SCAN+rVV10", "program": "our DFT code", "energy_above_hull_meV_per_atom": 9, "magnetic_order": "none"}, "notes_on_the_results": {"notes": ["Part of B 2p lies far down, among the s bands, which pull its lower mark down to −14.4 eV, and can pull its centre too, which comes out at −6.46 eV, so neither is given as a value.", "Part of P 3p lies far down, among the s bands, which pull its lower mark down to −11.5 eV, and can pull its centre too, which comes out at −3.75 eV, so neither is given as a value.", "Part of S 3p lies far down, among the s bands, which pull its lower mark down to −8.0 eV, and can pull its centre too, which comes out at −3.13 eV, so neither is given as a value."]}, "run_times": {"this_property": ["Our DFT code, r²SCAN+rVV10 single point with density of states (22 atoms, 45 k-points, 420-point k-mesh for the density of states): 50 s on 16 vCPUs (AMD EPYC)."]}}